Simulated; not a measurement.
{"formula": "YPSe2S2", "space_group": "P-1", "property": "one free layer's structure and bands, and the energy to peel it off the crystal", "method": {"name": "r²SCAN+rVV10, with HSE06 for the gap that is marked so", "program": "dft", "known_error": "In our tests its exfoliation energies lay within the wide scatter of measurements for three crystals and 35% under the one measurement for a fourth, the gaps of 11 monolayers were on average a fifth narrower than tunnelling spectra give on a substrate (which itself narrows them), and the ionisation energies of three dichalcogenides were within 0.15 eV of the usual values on a substrate, so that with the narrow gaps their affinities came out 0.4 to 0.6 eV too large, while wide-gap BN's ionisation energy was 1.5 eV too small. Those tests were all without HSE06."}, "notes": ["The layer's values leave out spin–orbit coupling.", "The shortest contact between the crystal's layers is S–S.", "The layer was relaxed with about 14 Å of vacuum between its images, keeping its symmetry, and wasn't tested for distortions or unstable vibrations. Its cell is converged to about 0.3% by its stress, with any steps made between relaxations in fixed cells.", "The space group and the ground state are the bulk crystal's, as are the sizes of the errors in the later notes, though their warnings about the method hold for the layer too.", "The remaining notes are on the crystal's structure and ground state.", "The gap in r²SCAN+rVV10 is typically 20 to 30% too narrow, by our tests."], "caution": "Some of these results are doubtful; see the notes after them.", "structure": {"free_layer": {"layer_group_in_its_standard_setting": "p-1", "cell": {"a": 6.457, "b": 6.69, "gamma": 94.33}, "columns": ["element", "x", "y", "height_Å"], "atoms": [["Y", 0.7923, 0.7159, -0.434], ["Y", 0.2077, 0.2841, 0.434], ["P", 0.2936, 0.7488, -1.461], ["P", 0.7064, 0.2512, 1.461], ["Se", 0.0958, 0.0006, -1.794], ["Se", 0.6224, 0.2683, -0.696], ["Se", 0.3776, 0.7317, 0.696], ["Se", 0.9042, 0.9994, 1.794], ["S", 0.5467, 0.7583, -2.618], ["S", 0.0863, 0.5044, -1.801], ["S", 0.9137, 0.4956, 1.801], ["S", 0.4533, 0.2417, 2.618]], "relaxed_in": "r²SCAN+rVV10"}, "bulk_crystal": {"cell": {"a": 6.524, "b": 6.733, "c": 6.853, "alpha": 94, "beta": 87.14, "gamma": 95.16}, "sites": [["Y", "2i", 0.2068, 0.2936, 0.0664], ["P", "2i", 0.3038, 0.7373, 0.7951], ["Se", "2i", 0.1081, -0.0202, 0.7451], ["Se", "2i", 0.3777, 0.736, 0.1093], ["S", "2i", 0.1017, 0.4874, 0.7414], ["S", "2i", 0.4393, 0.2526, 0.3778]], "relaxed_in": "r²SCAN+rVV10", "starting_structure": "a calculated one from the Open Quantum Materials Database"}}, "values": {"exfoliation_energy_meV_per_Å2": 15.2, "exfoliation_energy_meV_per_atom": 55, "layer_band_gap_eV": 2.37, "layer_gap_is_direct": true, "layer_valence_top_at": "Γ", "layer_conduction_bottom_at": "Γ", "layer_band_gap_hse06_eV": 2.96, "layer_ionisation_energy_eV": 6.64, "layer_electron_affinity_eV": 4.27, "layer_magnetic_order": "none", "layer_thickness_between_outermost_nuclei_Å": 5.24, "layer_strain_when_freed_percent": {"least": -1.5, "greatest": 0.0}, "layer_spacing_in_the_crystal_Å": 6.83, "shortest_contact_between_layers_Å": 3.62}, "ground_state": {"method": "r²SCAN+rVV10", "program": "dft", "energy_above_hull_meV_per_atom": 5, "magnetic_order": "none"}, "notes_on_the_results": {"notes": ["Where the edges lie is less sure than the gap, since other valleys may come close.", "In HSE06, by the DFT code, at the same positions and without spin–orbit coupling, the layer's gap is 2.96 eV, direct or nearly so. The crystal's gap in HSE06 is 2.61 eV.", "The remaining notes are on the crystal's structure and ground state.", "The crystal's relaxation moved far from the starting structure."]}, "run_times": {"this_property": ["r²SCAN+rVV10 single point, 7 runs (12 atoms, 4×4×4 k-mesh): 7 to 10 s each on 16 vCPUs (AMD EPYC), summing to 54 s.", "r²SCAN+rVV10 single point, 2 runs (12 atoms, 16 k-points, cell with vacuum): 14 to 17 s each on 4 vCPUs (AMD EPYC).", "r²SCAN+rVV10 relaxation in a fixed cell, 5 runs (12 atoms, 16 k-points, cell with vacuum): from 10 s to 13 s (both of those: 5 steps) on 16 vCPUs (AMD EPYC), summing to 55 s.", "r²SCAN+rVV10 single point with band energies, 2 runs (12 atoms, 16 k-points, cell with vacuum): 12 s (bands at 24 k-points) and 18 s (bands at 54 k-points) on 16 vCPUs (AMD EPYC).", "HSE06 single point with band energies (12 atoms, 12 k-points, bands at 1 k-point, cell with vacuum): 18 s on 32 vCPUs (AMD EPYC).", "HSE06 single point with band energies (12 atoms, 36 k-points, bands at 3 k-points): 24 s on 16 vCPUs (AMD EPYC).", "Together these used 55 vCPU-minutes."]}}